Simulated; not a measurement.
{"formula": "Ti6FeIn2", "space_group": "Amm2", "property": "magnetic ground state among collinear orders", "method": {"name": "r²SCAN", "program": "dft", "known_error": "On metals of V to Ni other than oxides and halides in our tests, it told rightly whether a magnet has a net moment or is an antiferromagnet in 82 of 96, made strong magnets' net moments 14% too large on average, and gave moments to 13 of 22 that have no magnetic order. Its competing phases and elements may have used any of our builds. Put on one zero, their energies agreed within 0.13 meV per atom in nine of ten, but about one magnetic run in fifty ended in another state."}, "notes": ["The moments are spins alone, and a site's is that within a sphere whose radius is about 0.4 of its atom's shortest bond.", "A label such as Ti1 counts that element's sites, in the structure's order.", "r²SCAN puts the magnetic metals Cr, Fe and Co too low in energy beside many of their compounds, so one that has been made can seem unstable, most of all where that element is among its competing phases.", "Plain r²SCAN's moments in the antiferromagnetic metals that we tested were about right where the measured ones are large, but 1 to 2 μB too high where those are about 2 μB or less. Plain r²SCAN also gives moments, small or large, to many metals that have no magnetic order."], "caution": "Some of these results are doubtful; see the notes after them.", "values": {"magnetic_order": "antiferromagnetic", "kind_of_order_is_decided_in_this_method": true, "net_moment_μB_per_formula_unit": 0.0, "site_moments_μB": {"Ti1": [0.37, -0.37], "Ti3": [0.91, -0.91], "Fe": [0.6, -0.6]}, "list_of_orders": [{"order": "another order (0.1 μB on Ti and 1.2 μB on Fe)", "energy_meV_per_magnetic_atom": -5.4}, {"order": "spins opposed in all of the Fe–Ti pairs at 2.80 Å and all of the Ti–Ti pairs at 4.20 Å (0.7 μB on only 2/3 of the Ti)", "energy_meV_per_magnetic_atom": -0.5}, {"order": "parallel spins on Fe (no moment on Ti and 1.1 μB on Fe)", "energy_meV_per_magnetic_atom": 0}]}, "structure": {"cell": {"a": 3.112, "b": 13.496, "c": 7.577}, "sites": [["Ti", "2a", 0, 0, 0], ["Ti", "2b", 0.5, 0, 0.4175], ["Ti", "4d", 0, 0.1868, 0.463], ["Ti", "4e", 0.5, 0.1284, 0.7594], ["Fe", "2a", 0, 0, 0.6702], ["In", "4e", 0.5, 0.1613, 0.1453]], "relaxed_in": "r²SCAN", "starting_structure": "a calculated one from the Alexandria database"}, "ground_state": {"method": "r²SCAN", "program": "dft", "energy_above_hull_meV_per_atom": 65}, "notes_on_the_results": {"notes": ["By their coarse meshes of k-points, the list's energies can be several meV off.", "The crystal's relaxation began in space group P-62m with 9 atoms in the primitive cell, and didn't keep that symmetry.", "Spins are opposed in all of the Fe–Ti3 pairs at 2.97 Å and in all of the Fe–Fe pairs at 3.11 Å. The spins form (102) layers 1.0 to 1.4 Å apart, two up and two down. In the usual hexagonal axes of the undistorted crystal, they are (111) layers.", "This is the lowest state found from 12 collinear starts. The list's distances and energies, per magnetic atom, are from rougher runs with fewer k-points, on the structure relaxed from parallel spins. The order that ends lowest has all of Fe–Ti at 2.80 Å and 2/3 of Ti–Ti at 4.20 Å opposed. With the two compared states relaxed and with the full k-points, this state lies 17.7 meV per magnetic atom below the state whose large Fe spins are parallel. The order that is lowest in the list ends 12.0 meV per magnetic atom above this one. The list leaves out the state without moments, which lies at +10.3. The atoms that count as magnetic here are 1/3 of the Ti and all of the Fe.", "This order ends lower than any in the list, after a relaxation that strains the crystal by up to 2.0% and shifts atoms by up to 0.18 Å."]}}